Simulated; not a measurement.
{"material": "amorphous Si₆₅Y₃₅ oxynitride with 37% N", "family": "silicate, aluminate and oxynitride glasses", "design": {"Al": 0, "Mg": 0, "Sr": 0, "La": 0, "Y": 35, "Sc": 0, "Ta": 0, "Ti": 0, "nitrogen": 37}, "nominal_atomic_percent": {"Si": 25.59, "Y": 13.78, "O": 38.2, "N": 22.43}, "method": "A learned potential (a NEP fitted to r²SCAN) cooled 16 melts of about 400 atoms from 4031 K at 7 K/ps in LAMMPS. Anions were kept from pairing in the melts, and any percentage of N in the name is of the anions. The densities and neighbours are the potential's, at 300 K, over the 16 that stayed amorphous. The mean coordination counts the anions around a cation, which lie within 2.1 Å of Si and 3 Å of Y, or 0.1 Å more for nitrogen. The neighbours are counted in the same way. The rest are means over small cells, which the potential quenched faster. r²SCAN in the DFT code relaxed the atoms without spin, in a cell whose volume the potential had set, and HSE06 was run on the result. A gap lies between a cell's highest filled and lowest empty levels at Γ, so tail and defect states count. The formation energy is from the elements' crystals and O₂ and N₂ molecules, with no correction. The quench is many orders of magnitude faster than any real melt's, and the glass has no hydrogen or pores, so a deposited film may be denser or lighter. This composition may crystallise, unmix or lose nitrogen when it is really melted.", "check_against_measurements": {"summary": "This method's density was compared with 56 measurements on bulk silicate, aluminate and oxynitride glasses, of which 23 were new after the potential's last refit. It was 4% low on average and 11% low at worst, in the only glass with Ta, and a change between two glasses was off by 3.7% (root mean square). Only one glass had Ti, and every one with nitrogen also had Mg, Sr, Sc, Y or La. The number density is the same quantity over the known mean mass, so it has the same errors. No deposited film was compared, and nor was any gap, formation energy or coordination number.", "properties": {"density": {"bar": "met", "least_change_taken_as_resolved": "8%"}, "number density": {"bar": "met", "least_change_taken_as_resolved": "8%"}}}, "density_g_per_cm3": {"mean": 3.68, "standard_error": 0.009}, "atoms_per_nm3": {"mean": 77.249, "standard_error": 0.19}, "mean_coordination": {"mean": 4.88, "standard_error": 0.015}, "formation_energy_ev_per_atom": {"mean": -2.475, "standard_error": 0.019}, "r2scan_gap_ev": {"mean": 3.655, "standard_error": 0.066}, "hse06_gap_ev": {"mean": 4.567, "standard_error": 0.068}, "each_glass_density_g_per_cm3": [3.716, 3.672, 3.646, 3.694, 3.642, 3.647, 3.683, 3.764, 3.677, 3.68, 3.638, 3.734, 3.673, 3.669, 3.636, 3.708], "neighbours": {"Si": {"O": {"number": 1.989, "distance_angstrom": 1.656}, "N": {"number": 2.013, "distance_angstrom": 1.726}}, "Y": {"O": {"number": 4.515, "distance_angstrom": 2.378}, "N": {"number": 1.994, "distance_angstrom": 2.503}}}, "small_cells": {"asked": 6, "relaxed": 6, "with_hse06": 6, "whose_relaxation_ended_early": 0, "with_crystalline_order": 0}, "run_times": ["a learned potential's quench at 7 K/ps in LAMMPS, 4 melts to a run, 4 runs (399 to 401 atoms): 3,847 to 5,896 s each on 4 vCPUs (AMD EPYC, Intel Xeon).", "a learned potential's quench of 6 small cells in LAMMPS (76 atoms): 307 s on 4 vCPUs (Intel Xeon).", "r²SCAN relaxation, 6 runs (76 to 81 atoms): 19 to 51 s each on 16 vCPUs (AMD EPYC, Intel Xeon).", "r²SCAN single point, 6 runs (76 to 81 atoms): 5 to 9 s each on 16 vCPUs (AMD EPYC, Intel Xeon).", "HSE06 single point, 6 runs (76 to 81 atoms): 11 to 21 s each on 16 vCPUs (AMD EPYC)."]}